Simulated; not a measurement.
{"what": "the F 1s, Hf 4f, Ti 2p and O 1s XPS lines at a defect", "defect": "interstitial F", "place": "1.8 Å from the electrode's outer plane at interface 1", "stack": "amorphous HfO₂ and amorphous SiO₂ between TiN(001) electrodes with 1.7 more O per nm²", "series": ["XPS lines: Interstitials at interface 1, in a stack of amorphous HfO₂ and amorphous SiO₂ between TiN(001) electrodes with 1.7 more O per nm², by the element"], "model": "The clean cell has 311 atoms and an area of 116 Å², with sides of 10.8 and 10.8 Å. It repeats the electrode and the oxide with no vacuum, so it's a shorted capacitor with two interfaces, whose outer planes of metal are 23.0 Å apart. The amorphous HfO₂ lies at interface 1 and reaches 12.2 Å from it, and the amorphous SiO₂ at interface 2. The electrode is 5 atomic planes of rock-salt TiN(001). It has r²SCAN's lattice. The oxide has 2 O atoms beyond its formula for each interface. So thin a glass lies partly in layers along the electrodes. The clean stack has fields of its own, which a charged defect feels: its bands fall towards the boundary between the oxides from both sides, by about 1.2 eV through the SiO₂. The learned potential PET-MAD melted the oxide and cooled it over 19 ps to its bulk's density, with springs that kept the electrode whole, the silica fully bonded and the layers from mixing. r²SCAN took the lowest of 3 such stacks, tried 56 local disturbances on it (none of the last round lowered it by over 0.06 eV), and relaxed its atoms and period. It is one model, and a real interface has many structures. A barrier comes from a straight line through the oxide's inner potentials, extended towards the metal, though in a glass they can bend. ", "method": "XPS binding energies by ΔSCF in VASP 6.6.1, with plane waves to 420 eV and PAW potentials, in the meta-GGA r²SCAN, the meta-GGA LAK and the GGA PBEsol, each self-consistent. A binding energy is the total energy with one core electron taken from one atom, less the ground state's, with the atoms held. The valence electrons relax about the hole. The hole is spherical and has no spin, and the other core electrons are frozen, so there are no multiplets, spin–orbit splittings, satellites or widths. The structures were relaxed beforehand in our DFT code's r²SCAN. The runs have the one k-point (¼, ¼, 0), 0.2 eV of Gaussian smearing and no spin. The electron goes to the Fermi level, so the cell stays neutral. The hole's periodic images are removed by this study's own model of a Gaussian charge between grounded plates, with the oxide's calculated optical permittivity. The metal's electrons screen the hole, partly on its own atom, whose gain is counted in the bands within about 1 eV of the Fermi level. Holes are made only in the metal and within about 5.5 Å of it, since in so small a cell a further one and its images can pull the oxide's conduction band down to the Fermi level. The defect has the lowest form that a search found near its site, from starts that were built by rule or proposed by learned potentials. It's named as it was built, and its bonds show what it became. Only a few of the added and near atoms have a hole. Most near ones were picked for a bond to an added atom or for the largest change of their potential in our DFT code, so they aren't typical. The Fermi level sets its charge. Its own images are removed by that model too, with the static permittivity and a charge that is fitted to the far atoms' levels. The PAW files are F, Hf_sv_GW, N, O, Si_GW and Ti_sv. Where mixing didn't settle, a run went on by direct minimisation, and any error from FEXCP is that first try's.", "known_errors": "Against measurements, this study's HSE06 values (r²SCAN's at metals) were off on average by 0.32 eV (28.4%) in 55 shifts of atoms at interfaces or defects (with the right sign in 50 of the 51 of 0.3 eV or more), 0.33 eV (12.1%) in 16 shifts between layers (with the right sign in 16 of the 16 of 0.3 eV or more) and 0.42 eV (42% of a typical shift of 1 eV) in 38 lines counted from another element's or from a metal's Fermi level. Our marks are 25% with nine right signs in ten for each of the first two groups, and 0.5 eV for the third. By those, the first misses. Without GeO₂'s values, whose miss led us to change Ge's PAW file, the first group was 0.29 eV (26.6%) off, and the first misses. 49 more measured values have no calculated one. A measured peak's assignment to a bonding is itself often inferred, and some were measured on another shell, as Ga's and Ge's 3d. Of the shifts in the first two groups, O's 12 were 0.50 eV (32.1%) off. As a test of the frozen core, HSE06's shifts between gas molecules were set against all-electron ΔSCF in PySCF: F 1s was, on average over 9 shifts, 0.05 eV (3%) off, mostly too large; Hf 4f was, on average over 3 shifts, 0.29 eV (21%) too large; Ti 2p was, in one shift, 0.29 eV (7%) too large; O 1s was, on average over 15 shifts, 0.02 eV (1%) off. The oxide's binding energies include this model's interface dipole, and are probably too high: against 18 measurements, such stacks' barriers for electrons in our DFT code's HSE06 were 0.8 eV off on average (25%) with oxidised interfaces and 1.3 eV (42%) with stoichiometric ones, mostly too low. In r²SCAN, in two stacks on Ru, a 4 × 4 mesh of k-points lowered the metal's line by 0.12 to 0.13 eV, which can be most of a metal atom's shift, and six of the oxide's by up to 0.06 eV (6% of a shift of 1 eV). In four stacks, twice the area moved eight of the oxide's lines by −0.07 to +0.12 eV. It raised most those whose hole draws part of an electron into the oxide, as happens where the barrier is low. ", "notes": ["With the defect, 10 bonds beyond the defect's own atoms have formed or broken, so the changes include a rearrangement of the stack.", "The clean stack has fields of its own, which a charged defect feels: its bands fall towards the boundary between the oxides from both sides, by about 1.2 eV through the SiO₂. ", "No value is given where the hole and its periodic images pull an empty level of the oxide down to the Fermi level, and so draw electrons from the metal, which sudden photoemission need not do. That is so in r²SCAN, LAK and PBEsol for Hf132 in the clean stack, Hf195 in the clean stack and Hf230 in the clean stack.", "A hole within 3.5 Å of the metal can take much of an electron from it. Its value is then that of this well-screened state, which lies up to about 1 eV under the poorly screened one, may hold only part of the line's intensity, and doesn't count in a mean line. That is so in r²SCAN, LAK and PBEsol for Hf201 in the clean stack and Hf201 with the defect."], "conventions": "A shift is positive where the binding energy is higher, and counts from a layer's mean line in the clean stack: Hf 4f and O 1s from that of the amorphous HfO₂ and Ti 2p from that of the electrode. A mean line is that of the layer's regular inner atoms, with their mean initial state and the mean screening of up to three of them. In the oxide they are those 3 to 5.5 Å from the metal, which screens them more than it would a thick film, and so unevenly that this zero is uncertain by a few tenths of an eV. A shift's initial-state part is that of the core's Kohn–Sham level in the ground state, and its final-state part is the rest, which comes from how the hole is screened. Each binding energy is calculated as a difference from the same line in a gas, and put on an absolute scale by the measured F 1s at 694.23 eV in HF (as given in Huang, J. Chem. Theory Comput., 20, 7990, 2024), Ti 2p₃/₂ at 465.4 eV in TiCl₄ (as given in Kahk, Faraday Discuss., 236, 364, 2022) and O 1s at 539.9 eV in H₂O (as given in Huang, J. Chem. Theory Comput., 20, 7990, 2024). A shift uses no measured value. Bader charges are our DFT code's, in r²SCAN, without the hole. Atoms keep their numbers in the clean stack. A depth counts from the plane that divides two layers, which an interface's own atoms can lie on either side of. Added atoms follow the last. A change is an atom's binding energy with the defect, less its own in the clean stack. Places in Å count from the defect's centre, with z across the layers.", "mean_lines_of_the_clean_stack": [{"line": "Ti 2p", "layer": "electrode", "inner_atoms": 13, "of_which_a_hole_counts_in_the_mean": 1, "shift_eV": "the zero", "Ti 2p₃/₂ binding energy from the Fermi level, eV": {"r²SCAN": 455.13, "LAK": 455.0, "PBEsol": 455.57}, "standard_deviation_of_their_initial_state_shifts_in_PBEsol_eV": 0.04}, {"line": "Hf 4f", "layer": "amorphous HfO₂", "inner_atoms": 5, "of_which_a_hole_counts_in_the_mean": 0, "shift_eV": "the zero", "standard_deviation_of_their_initial_state_shifts_in_PBEsol_eV": 0.24}, {"line": "O 1s", "layer": "amorphous HfO₂", "inner_atoms": 14, "of_which_a_hole_counts_in_the_mean": 3, "shift_eV": "the zero", "O 1s binding energy from the Fermi level, eV": {"r²SCAN": 531.36, "LAK": 531.4, "PBEsol": 531.33}, "standard_deviation_of_their_initial_state_shifts_in_PBEsol_eV": 0.29, "part of the line that is screening by the other layers, in the continuum model, eV": -0.28}, {"line": "O 1s", "layer": "amorphous SiO₂", "inner_atoms": 12, "of_which_a_hole_counts_in_the_mean": 3, "shift_eV": {"r²SCAN": 1.3, "LAK": 1.36, "PBEsol": 1.25}, "O 1s binding energy from the Fermi level, eV": {"r²SCAN": 532.67, "LAK": 532.76, "PBEsol": 532.59}, "standard_deviation_of_their_initial_state_shifts_in_PBEsol_eV": 0.3, "part of the line that is screening by the other layers, in the continuum model, eV": -0.7}], "the_same_atoms_in_the_clean_stack": [{"atom": "Hf201", "place": "2.2 Å into the amorphous HfO₂ from the electrode's outer plane at interface 1", "bonds_angstrom": {"O308": 2.027, "O203": 2.055, "O206": 2.061, "O175": 2.117, "N122": 2.156, "O213": 2.198}, "bader_charge": 2.59, "Hf 4f binding energy from the Fermi level, less that of gaseous HfF₄ from the vacuum, eV": {"r²SCAN": -9.12, "LAK": -8.95, "PBEsol": -9.13}, "its_gain_of_electrons_with_the_hole_in_r²SCAN": 0.49}, {"atom": "Ti129", "place": "in the electrode's outer plane at interface 1", "bonds_angstrom": {"N99": 2.017, "N127": 2.034, "N121": 2.057, "N111": 2.156, "N122": 2.203}, "bader_charge": 1.84, "Ti 2p shift, eV": {"r²SCAN": 0.01, "LAK": 0.0, "PBEsol": -0.02}, "parts_of_PBEsol's_shift_eV": {"initial_state": 0.05, "final_state": -0.07}, "Ti 2p₃/₂ binding energy from the Fermi level, eV": {"r²SCAN": 455.13, "LAK": 455.0, "PBEsol": 455.55}}, {"atom": "O308", "place": "2.0 Å into the amorphous HfO₂ from the electrode's outer plane at interface 1", "bonds_angstrom": {"Hf205": 2.012, "Hf201": 2.027, "Ti125": 2.054}, "bond_angles_degrees": [98, 101, 161], "bader_charge": -1.31, "O 1s shift, eV": {"r²SCAN": -0.55, "LAK": -0.56, "PBEsol": -0.5}, "parts_of_PBEsol's_shift_eV": {"initial_state": -0.17, "final_state": -0.33}, "O 1s binding energy from the Fermi level, eV": {"r²SCAN": 530.81, "LAK": 530.84, "PBEsol": 530.83}, "its_gain_of_electrons_with_the_hole_in_r²SCAN": -0.01}], "with_the_defect": [{"place": "1.8 Å into the amorphous HfO₂ from the electrode's outer plane at interface 1", "new_bonds_angstrom": {"Ti129–F312": 1.97, "Hf137–O178": 2.28, "O154–Hf218": 2.38, "Hf200–O202": 2.39, "Hf201–F312": 2.14}, "broken_bonds_angstrom": {"N111–Hf199": 3.14, "Hf133–O141": 3.27, "Hf136–O142": 3.28, "Hf149–O198": 3.05, "O183–Hf200": 3.17, "O192–Hf204": 3.09, "O203–Hf227": 3.56}, "atoms_with_a_hole": [{"atom": "F312", "which": "added", "place": "1.8 Å into the amorphous HfO₂ from the electrode's outer plane at interface 1", "bonds_angstrom": {"Ti129": 1.975, "Hf201": 2.138}, "bond_angles_degrees": [103], "bader_charge": -0.78, "F 1s binding energy from the Fermi level, eV": {"r²SCAN": 684.97, "LAK": 685.12, "PBEsol": 684.82}, "its_gain_of_electrons_with_the_hole_in_r²SCAN": 0.0}, {"atom": "Hf201", "which": "bonded to the added F", "place": "2.2 Å into the amorphous HfO₂ from the electrode's outer plane at interface 1", "bonds_angstrom": {"O203": 2.016, "O308": 2.128, "F312": 2.138, "O206": 2.174, "N122": 2.187, "O175": 2.188, "O213": 2.194}, "bader_charge": 2.66, "Hf 4f binding energy from the Fermi level, less that of gaseous HfF₄ from the vacuum, eV": {"r²SCAN": -8.66, "LAK": -8.49, "PBEsol": -8.69}, "its_gain_of_electrons_with_the_hole_in_r²SCAN": 0.49, "change_eV": {"r²SCAN": 0.46, "LAK": 0.47, "PBEsol": 0.43}, "parts_of_PBEsol's_change_eV": {"initial_state": 0.36, "final_state": 0.07}}, {"atom": "Ti129", "which": "bonded to the added F", "place": "in the electrode's outer plane at interface 1", "bonds_angstrom": {"F312": 1.975, "N127": 2.031, "N99": 2.033, "N121": 2.086, "N111": 2.144, "N122": 2.221}, "bader_charge": 1.94, "Ti 2p shift, eV": {"r²SCAN": 0.22, "LAK": 0.24, "PBEsol": 0.17}, "parts_of_PBEsol's_shift_eV": {"initial_state": 0.19, "final_state": -0.02}, "Ti 2p₃/₂ binding energy from the Fermi level, eV": {"r²SCAN": 455.35, "LAK": 455.24, "PBEsol": 455.74}, "change_eV": {"r²SCAN": 0.22, "LAK": 0.24, "PBEsol": 0.19}, "parts_of_PBEsol's_change_eV": {"initial_state": 0.14, "final_state": 0.05}}, {"atom": "O308", "which": "2.7 Å from the defect's centre", "place": "1.9 Å into the amorphous HfO₂ from the electrode's outer plane at interface 1", "bonds_angstrom": {"Ti125": 1.963, "Hf205": 1.998, "Hf201": 2.128}, "bond_angles_degrees": [101, 106, 153], "bader_charge": -1.28, "O 1s shift, eV": {"r²SCAN": -0.92, "LAK": -0.94, "PBEsol": -0.83}, "parts_of_PBEsol's_shift_eV": {"initial_state": -0.48, "final_state": -0.35}, "O 1s binding energy from the Fermi level, eV": {"r²SCAN": 530.44, "LAK": 530.46, "PBEsol": 530.5}, "its_gain_of_electrons_with_the_hole_in_r²SCAN": -0.01, "change_eV": {"r²SCAN": -0.37, "LAK": -0.38, "PBEsol": -0.34}, "parts_of_PBEsol's_change_eV": {"initial_state": -0.31, "final_state": -0.03}}], "near_atoms_angstrom": {"F312": [0.0, 0.0, 0.0], "Ti129": [-0.37, -0.24, -1.92], "Hf201": [-0.92, 1.88, 0.43], "O175": [-1.44, 0.21, 1.74], "N121": [1.66, 0.23, -1.93], "O308": [1.12, 2.42, 0.1], "N122": [-0.9, 1.91, -1.76], "N127": [0.0, -2.24, -1.88], "O309": [2.33, -1.93, 0.33], "N111": [-2.49, -0.58, -1.79], "Hf137": [0.06, 0.51, 3.1], "O155": [1.98, 1.13, 2.25], "Ti125": [1.2, 2.33, -1.86], "O186": [1.25, -1.22, 2.73], "Ti128": [2.08, -1.79, -1.76], "Hf199": [-2.8, -1.21, 1.27], "O203": [-0.31, 2.38, 2.29]}, "PBEsol's initial-state changes of the near atoms' lines, with no hole, eV": {"Ti129 2p": 0.14, "Hf201 4f": 0.36, "O175 1s": -0.44, "N121 1s": -0.2, "O308 1s": -0.31, "N122 1s": -0.14, "N127 1s": -0.01, "O309 1s": 0.0, "N111 1s": -0.23, "Hf137 4f": -0.36, "O155 1s": -0.18, "Ti125 2p": 0.07, "O186 1s": -0.14, "Ti128 2p": 0.06, "Hf199 4f": 0.0, "O203 1s": -0.34}}], "agreement_of_the_functionals_on_the_changes": {"margin": 0.1, "all methods": {"on_each_atom's_sign": {"agree": 3, "disagree": 0}, "on_each_pair's_order": {"agree": 3, "disagree": 0}}, "LAK against r²SCAN": {"on_each_atom's_sign": {"agree": 3, "disagree": 0}, "on_each_pair's_order": {"agree": 3, "disagree": 0}, "mean_difference": 0.00667, "mean_absolute_difference_as_percent_of_the_mean_size": 3.8, "mean_absolute_difference_in_changes_between_atoms_as_percent_of_their_mean_size": 3.6}, "PBEsol against r²SCAN": {"on_each_atom's_sign": {"agree": 3, "disagree": 0}, "on_each_pair's_order": {"agree": 3, "disagree": 0}, "mean_difference": -0.01, "mean_absolute_difference_as_percent_of_the_mean_size": 8.6, "mean_absolute_difference_in_changes_between_atoms_as_percent_of_their_mean_size": 7.2}}, "median minutes for one hole on 32 CPUs, with each functional starting from the last one's orbitals": {"PBEsol": 23.1, "r²SCAN": 12.9, "LAK": 13.1}, "run_times": ["single points of the ground state in VASP, in PBEsol, then r²SCAN, then LAK, 2 runs (311 to 312 atoms): 2,135 to 5,028 s each on 32 vCPUs (AMD EPYC, Intel Xeon).", "single points with a core hole in VASP, in PBEsol, then r²SCAN, then LAK, 17 runs (311 to 312 atoms): 1,482 to 17,104 s each on 32 vCPUs (AMD EPYC, Intel Xeon)."]}